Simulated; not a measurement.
{"formula": "CdZnSn2Sb4", "space_group": "I-4", "property": "effective masses", "method": {"name": "r²SCAN+rVV10 without spin–orbit coupling or phonons, as the bare bands' conductivity masses, averaged over each edge's carriers at 300 K", "program": "The DFT code and BoltzTraP2 26.3.1", "known_error": "Our tests don't cover masses that fail their checks, or that are from a gap under 0.1 eV."}, "notes": ["Carrier masses, by BoltzTraP2 on the DFT code's bands in r²SCAN+rVV10 without spin–orbit coupling, whose gap is 0.06 eV. They are averaged over the carriers in all of a band edge's valleys at 300 K, with one relaxation time. The figures in these notes are only a guide, and aren't given as values."], "caution": "Some of these results are doubtful; see the notes after them.", "values": {"electron_mass_mₑ": null, "hole_mass_mₑ": null}, "structure": {"cell": {"a": 6.396, "c": 12.789}, "sites": [["Cd", "2a", 0, 0, 0], ["Zn", "2c", 0, 0.5, 0.25], ["Sn", "2b", 0, 0, 0.5], ["Sn", "2d", 0, 0.5, 0.75], ["Sb", "8g", 0.2356, 0.2611, 0.1294]], "relaxed_in": "r²SCAN+rVV10", "starting_structure": "a calculated one from the Open Quantum Materials Database"}, "ground_state": {"method": "r²SCAN+rVV10", "program": "dft", "energy_above_hull_meV_per_atom": 4, "magnetic_order": "none"}, "notes_on_the_results": {"notes": ["Electrons, whose edge lies at Γ: 0.015 mₑ in the ab plane and 0.016 along c, with a harmonic mean of 0.015. Their density-of-states mass, with all bands and valleys, is 0.012 mₑ. At the edge's own wavevector, the next band lies 1.10 eV higher. Among the states within 0.1 eV of the edge, that vertical distance falls to about 1.00 eV.", "Holes, whose edge lies at Γ: 0.30 mₑ in the ab plane and 0.30 along c, with a harmonic mean of 0.30. Their density-of-states mass, with all bands and valleys, is 0.93 mₑ. Two bands meet at the edge.", "With a gap under 0.1 eV the masses are unsure, since a slight error in the levels could close it, or change a light mass greatly.", "The remaining notes are on the crystal's structure and ground state.", "In r²SCAN+rVV10, a gap as narrow as this crystal's is often half the real one, or less."]}, "run_times": {"this_property": ["r²SCAN+rVV10 single point with band energies, 6 runs (8 atoms, 200 k-points): from 18 s (bands at 34 k-points) to 39 s (bands at 263 k-points) on 16 vCPUs, summing to 2.6 min.", "BoltzTraP2, band interpolation and Boltzmann transport (8 atoms, 4 bands, 677 irreducible k-points): 19 s on 4 vCPUs (Intel Xeon).", "Together these used 43 vCPU-minutes."]}}